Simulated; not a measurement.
{"formula": "CsAg(BF4)2", "space_group": "R-3", "property": "refractive index and optical absorption", "method": {"name": "r²SCAN by independent particles, moved to HSE06's gap, without excitons, local fields, phonons or spin–orbit coupling", "program": "dft", "known_error": "In our tests on 54 crystals with direct gaps over 1.2 eV, it missed the refractive index measured below the gap by 3% on average, while Abbe numbers were about a quarter too high, and absorption near the edge was often only half the measured."}, "notes": ["The onsets rest on HSE06's gap, which is too narrow in such halides, and leave out excitons, which lower a real edge and so take back part of that error. In our tests on five, that gap lay from 1.5 eV under the measured edge of absorption to 0.3 above it.", "The remaining notes are on the crystal's structure and ground state.", "r²SCAN puts Cu's and Ag's filled d levels too high, so such a compound's gap is typically 1 to 2 eV too narrow, and can close."], "caution": "Some of these results are doubtful; see the notes after them.", "structure": {"cell": {"a": 5.204, "c": 24.259}, "sites": [["Cs", "3a", 0, 0, 0], ["Ag", "3b", 0, 0, 0.5], ["B", "6c", 0, 0, 0.2436], ["F", "6c", 0, 0, 0.3017], ["F", "18f", 0.0228, 0.2656, 0.7749]], "relaxed_in": "r²SCAN", "starting_structure": "a calculated one from the Alexandria database"}, "values": {"refractive_index_at_long_wavelengths": 1.4, "electronic_permittivity": 1.96, "refractive_index_at_589_nm": 1.4, "birefringence_at_long_wavelengths": 0.002, "birefringence_at_589_nm": 0.002, "abbe_number": 110, "onset_of_direct_absorption_at_1_per_μm_eV": 8.88, "onset_above_band_gap_eV": 2.84, "onset_of_direct_absorption_at_10_per_μm_eV": 9.53, "direct_absorption_at_589_nm_per_μm": 0, "efficiency_of_an_ideal_solar_cell_0.5_μm_thick_by_direct_absorption_percent": 0.0}, "ground_state": {"method": "r²SCAN", "program": "dft", "energy_above_hull_meV_per_atom": 16, "magnetic_order": "none"}, "notes_on_the_results": {"notes": ["Every transition is moved up by 1.64 eV, which makes the least direct gap 6.09 eV, as in HSE06. The band gap in HSE06 is 6.04 eV, and without phonons nothing is absorbed between the two.", "The transition across r²SCAN's least direct gap, at Γ, is forbidden or nearly so: its Kane energy 2|p|²/m is under 0.01 eV. No transition at that point up to 3.0 eV higher has a mean Kane energy of 1 eV.", "Direct absorption that is under 1 per μm, but can still matter in a thick piece, begins at the least direct gap of 6.09 eV.", "Some polarisation reaches 1 per μm at 8.68 eV, and at 9.08 eV all of them do, a spread of 0.40 eV. By axis, it is first reached at 8.68 eV across c and 9.08 eV along c.", "Up to 13 eV, the mean ε₂, smoothed by 0.1 eV, has a peak of 1.0 at 10.0 eV.", "Spin–orbit coupling, which is left out, narrows the band gap by 0.09 eV, and may move the onsets by as much."]}, "run_times": {"this_property": ["HSE06 single point (12 atoms, 32 k-points): 11 s on 16 vCPUs (Intel Xeon).", "r²SCAN single point with independent-particle optics (12 atoms, 81 k-points, 85 bands, k·p interpolation between the k-points): 39 s on 4 vCPUs (Intel Xeon).", "r²SCAN single point with independent-particle optics (12 atoms, 81 k-points, 1 k-point for the optics, 23 empty bands): 17 s on 4 vCPUs (Intel Xeon).", "Together these used 6.7 vCPU-minutes."]}}